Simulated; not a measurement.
{"formula": "BaCu3V2O8(OH)2", "space_group": "P-1", "property": "electric field gradients and quadrupole couplings", "method": {"name": "r²SCAN+U (U = 3 eV on Cu and 1 eV on V)", "program": "dft", "known_error": "In our tests on 74 crystals, none a known magnet or with a U, 83 quadrupole couplings lay typically 10% from the measured ones, but small ones can be far off, and in four salts with nearly degenerate d orbitals Fe's Mössbauer splittings were mostly 1.6 to 3 times too large."}, "notes": ["The gradients are for atoms at rest. Vzz is the tensor's principal value of largest size. A coupling is the size of eQVzz/h, for the isotope's tabulated quadrupole moment Q (Stone, IAEA, INDC(NDS)-0833, 2021). A site's number counts its element's sites in the structure's order.", "The gradients are those of the magnetic state, whose order, uneven filling of the orbitals or slight distortion can give a site a gradient or an asymmetry that the structure's symmetry forbids. Where it makes a site's atoms differ, the largest is given. An NQR line leaves out the hyperfine field of that order, which would split it.", "Our tests had no ²H. Where water or a CH₃, NH₃ or NH₄ group turns, a measured coupling is an average, and can be far smaller.", "The remaining notes are on the crystal's structure and ground state.", "In our tests on ten oxides and oxychlorides of divalent Cu, the gap in r²SCAN with a U missed measured ones by 0.4 eV on average, and was from 1.0 too narrow to 0.4 too wide.", "r²SCAN+U can choose the wrong magnetic order, or give one to a crystal that really has none.", "With a U, an order of the d orbitals can distort a crystal far more than it really does."], "caution": "Some of these results are doubtful; see the notes after them.", "values": {"sites": {"Ba": {"Vzz_1e21_V_per_m2": -18.7, "asymmetry": 0.1, "isotope": "137Ba", "quadrupole_coupling_size_MHz": 107, "highest_NQR_line_MHz": 53.6}, "Cu1": {"Vzz_1e21_V_per_m2": -18.5, "asymmetry": 0.54, "Vzz_axis": "at 88° to its shortest bond (to O)", "isotope": "63Cu", "quadrupole_coupling_size_MHz": 98.5, "highest_NQR_line_MHz": 51.6}, "Cu2": {"Vzz_1e21_V_per_m2": -17.6, "asymmetry": 0.41, "Vzz_axis": "at 87° to its shortest bond (to O)", "isotope": "63Cu", "quadrupole_coupling_size_MHz": 93.5, "highest_NQR_line_MHz": 48.1}, "Cu3": {"Vzz_1e21_V_per_m2": -17.0, "asymmetry": 0.74, "Vzz_axis": "at 85° to its shortest bond (to O)", "isotope": "63Cu", "quadrupole_coupling_size_MHz": 90.3, "highest_NQR_line_MHz": 49.2}, "V": {"Vzz_1e21_V_per_m2": -1.17, "asymmetry": 0.55, "isotope": "51V", "quadrupole_coupling_size_MHz": 1.47, "highest_NQR_line_MHz": 0.306}, "O1": {"Vzz_1e21_V_per_m2": 6.38, "asymmetry": 0.1, "isotope": "17O", "quadrupole_coupling_size_MHz": 3.95, "highest_NQR_line_MHz": 1.18}, "O2": {"Vzz_1e21_V_per_m2": 4.12, "asymmetry": 0.67, "isotope": "17O", "quadrupole_coupling_size_MHz": 2.55, "highest_NQR_line_MHz": 0.713}, "O3": {"Vzz_1e21_V_per_m2": 2.6, "asymmetry": 0.98, "isotope": "17O", "quadrupole_coupling_size_MHz": 1.61, "highest_NQR_line_MHz": 0.427}, "O4": {"Vzz_1e21_V_per_m2": -4.0, "asymmetry": 0.56, "isotope": "17O", "quadrupole_coupling_size_MHz": 2.48, "highest_NQR_line_MHz": 0.705}, "O5": {"Vzz_1e21_V_per_m2": 2.22, "asymmetry": 0.75, "isotope": "17O", "quadrupole_coupling_size_MHz": 1.38, "highest_NQR_line_MHz": 0.379}, "H": {"Vzz_1e21_V_per_m2": 2.46, "asymmetry": 0.01, "isotope": "2H", "quadrupole_coupling_size_MHz": 0.17, "highest_NQR_line_MHz": 0.128}}}, "structure": {"cell": {"a": 5.846, "b": 5.953, "c": 7.637, "alpha": 67.76, "beta": 88.39, "gamma": 60.77}, "sites": [["Ba", "1a", 0, 0, 0], ["Cu", "1b", 0, 0, 0.5], ["Cu", "1g", 0, 0.5, 0.5], ["Cu", "1h", 0.5, 0.5, 0.5], ["V", "2i", 0.3911, 0.197, 0.2309], ["O", "2i", 0.2009, 0.5931, 0.623], ["O", "2i", 0.2491, 0.9879, 0.3106], ["O", "2i", 0.2719, 0.013, 0.7051], ["O", "2i", 0.2717, 0.4582, 0.3239], ["O", "2i", 0.3096, 0.3597, 0.9899], ["H", "2i", 0.2424, 0.5026, 0.7684]], "relaxed_in": "r²SCAN+U (U = 3 eV on Cu and 1 eV on V)", "starting_structure": "a measured one from the Crystallography Open Database"}, "ground_state": {"method": "r²SCAN+U", "program": "dft", "energy_above_hull_meV_per_atom": 0, "magnetic_order": "ferrimagnetic"}, "notes_on_the_results": {"notes": ["By Löwdin's projections, Cu1's d orbitals hold 9.23 electrons, and dxy + dx²−y² − (dxz + dyz)/2 − dz² is −0.65, with z along the axis of Vzz; Cu2's d orbitals hold 9.24 electrons, and dxy + dx²−y² − (dxz + dyz)/2 − dz² is −0.65, with z along the axis of Vzz; Cu3's d orbitals hold 9.24 electrons, and dxy + dx²−y² − (dxz + dyz)/2 − dz² is −0.62, with z along the axis of Vzz. These counts move charge from anions to cations, so they compare only between sites with like neighbours, and to about 0.03 electron. A positive imbalance makes Vzz more positive, but uneven p orbitals, which aren't counted, often outweigh it.", "Where the asymmetry is near 1, Vzz's sign and axis say little.", "The remaining notes are on the crystal's structure and ground state.", "The crystal's relaxation began in space group C2/m with 18 atoms in the primitive cell, and didn't keep that symmetry.", "The electrons with a U may settle in several states, and this is the lowest that a search found in this cell."]}, "run_times": {"this_property": ["r²SCAN+U single point with electric field gradients (18 atoms, 192 k-points, spin-polarised): 50 s on 16 vCPUs (AMD EPYC).", "r²SCAN+U single point (18 atoms, 192 k-points, spin-polarised): 47 s on 16 vCPUs (AMD EPYC).", "Together these used 26 vCPU-minutes."]}}